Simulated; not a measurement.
{"film": "amorphous Ga–Zn oxide (Ga:Zn = 5:1)", "defect": "one H in an oxygen vacancy", "method": "Plane-wave PAW DFT in VASP 6.6.1, with the potentials In_d, Ga_d_GW, Zn, O and H, at 450 eV, in a periodic amorphous cell of about 72 metal atoms, made self-consistent at the one k-point (¼, ¼, ¼). Each run begins with a rough one in PBEsol, which in a charged cell gives a BRMIX warning, as it starts from neutral atoms. Every run is a single point at a structure that r²SCAN relaxed in our DFT code, in a cell that a learned potential had quenched. A defect's structure is a minimum from a search about one site. It needn't be the lowest there, nor its charge the stable one. The cell has one defect for about 100 O, and a uniform background cancels any charge. Its O are matched to the perfect film's by the least movement, which also names any vacant site, and a distance from the defect is from the nearest of that site and its H. r²SCAN and LAK are meta-GGAs, and HSE06 is a screened hybrid. A hyperfine coupling, as ESR or ENDOR sees it, is between the cell's one unpaired electron and a nucleus, with the atoms at rest, scalar relativity and no spin–orbit coupling. It has an isotropic (Fermi contact) part and a dipolar one, and its principal values include both. The core's polarisation is included for O, and left out for the metals. The nuclear g-factors are 5.586 for ¹H, −0.758 for ¹⁷O, 1.231 for ¹¹⁵In, 1.344 for ⁶⁹Ga and 0.350 for ⁶⁷Zn, from PySCF's table. An atom's spin is that within its own sphere, so the atoms' spins add up to less than one, and H's small sphere holds only about 37% of a neutral H atom's. The spread is the share of the atoms over which the spin lies, by the participation ratio of their spins' sizes. The pattern's standard deviation is that in field of all the ESR lines together, resolved splittings included, from the couplings of all the cell's In, Ga and H, taken as those isotopes, over all directions, at a g of 2 and in a much greater field. It isn't one line's width, and where one nucleus gives most of it, ESR may see separate lines. In, Ga and Zn count as bonded to O within 2.65, 2.35 and 2.5 Å, and to H within 2.45, 2.2 and 2.25, and H to O within 1.3.", "film's_making": "The film is modelled by 8 cubic, periodic and stoichiometric cells of 174 atoms, with no surface and no hydrogen of their own. A learned potential cooled each from a melt, at 10 K/ps from 1,900 to 700 K, at no pressure. r²SCAN relaxed the cells to zero pressure, though a cube keeps a shear stress of about 1 GPa, and aged them: it put a vacancy (neutral, and +2) or a proton at each O, or a hydride beside each metal atom, relaxed, undid that and relaxed again, and kept any form that was over 0.04 eV lower with no O–O or metal–metal bond. A wider search can still find lower ones. A sputtered or ALD film isn't made so, and its structure may differ.", "known_errors": "Such a form is almost never the stable one, and many sites have none. Of about 2,100, 99% lay over the mean of the two neighbouring charges in HSE06, and a neutral H atom by 1.7 to 3.2 eV. In eight small radicals in r²SCAN, each element's largest principal values were on average within 3% of those of PySCF with all electrons. In another, whose spin lies in a p orbital of O, r²SCAN's isotropic part there was 50% too large, and HSE06's 4%. At a Zn with spin in its d shell, the core's term that is left out can exceed the isotropic coupling. In six defects' cells in r²SCAN, four k-points moved the largest isotropic coupling by at most 3%, though in three the gap closed, so a larger cell, which wasn't tried, might not hold the electron so. LAK's and HSE06's values are at r²SCAN's structure, and would differ at their own. No second code has repeated a film.", "lab_check": "Against the largest principal values at ten nuclei, of interstitial Zn in ZnSe, H in CaF₂, muonium in MgO and the radicals ZnH, GaO and InO, HSE06's median miss was 5%, with eight within 30%, which passes our bars of 15% and three quarters. r²SCAN's was 5%, and LAK's 6%. But the only Ga and In among them, in GaO and InO, were 46 and 68% too small in HSE06, 30 and 44% in r²SCAN, and 10 and 12% in LAK. We found no measured coupling of a vacancy, or in a film.", "series": "Hyperfine couplings: single H atoms in oxygen vacancies in amorphous Ga–Zn oxide (Ga:Zn = 5:1)", "cell": {"name": "cell 6, site 113", "atoms_with_no_defect": "Ga60 Zn12 O102", "side_Å": 12.78, "film's_density_g/cm³": 5.2}, "charge": "0", "hydrogen_is": "H on metal", "metals_about_the_vacant_site_in_the_perfect_film": "Ga3", "atoms_within_4_Å_of_the_defect_or_described_below,_by_their_numbers_in_this_cell,_xyz_in_Å": "the vacant site: -0.33 0.10 0.47; H 173: 0.00 0.00 0.00; Ga 54: 0.13 1.59 0.56; Ga 0: -2.04 -0.04 0.52; Ga 59: 0.89 -1.02 -1.17; O 86: -0.53 -2.14 -1.10; O 161: 2.22 -1.10 0.14; O 155: 1.14 0.53 -2.24; O 152: 1.92 1.79 0.19; O 79: -0.89 2.69 -0.49; O 104: -2.44 -1.60 1.44; O 96: 0.24 2.33 2.28; O 142: -2.72 -0.42 -1.20; O 73: -0.34 -0.30 3.68; O 83: 0.79 -2.54 2.07; Ga 14: -1.10 -2.81 1.85; O 127: -3.55 0.97 0.86; Ga 58: 3.21 0.41 0.93; Ga 35: 2.57 1.56 -1.55; Ga 5: 1.27 -1.15 3.23; Ga 24: -1.87 -1.63 -2.43; O 98: 2.46 0.19 2.65; Ga 27: -0.39 1.53 3.81; Zn 69: -0.73 2.60 -2.46; O 119: 2.05 -1.97 -2.44; Ga 22: -4.24 -2.14 1.66; Ga 51: 0.79 4.10 2.28", "electrons": "one more than O²⁻, OH⁻, H⁻ and H₂ need", "spin's_spread": {"r²SCAN": 0.037, "LAK": 0.036, "HSE06": 0.034}, "atom_with_the_most_spin_in_its_sphere": {"r²SCAN": "Ga 0", "LAK": "Ga 0", "HSE06": "Ga 0"}, "nuclei,_which_are_any_H_and_the_atoms_with_the_most_spin_or_contact_density": [{"nucleus": "¹H of atom 173", "neighbours_(and_how_many_O_each_metal_has)": "Ga at 1.69 Å (3 O), Ga at 1.78 Å (4 O), Ga at 2.10 Å (3 O); nearest O at 2.46 and 2.48 Å", "spin_in_s,_p_and_d": {"r²SCAN": "0.069 0.004 0.000", "LAK": "0.066 0.004 0.000", "HSE06": "0.067 0.004 0.000"}, "isotropic_coupling_MHz": {"r²SCAN": 281, "LAK": 265, "HSE06": 266}, "principal_values_MHz": {"r²SCAN": [272, 273, 299], "LAK": [255, 256, 284], "HSE06": [257, 258, 285]}}, {"nucleus": "⁶⁹Ga of atom 0", "neighbours": "O at 1.85, 1.86 and 1.89 Å; H at 2.10 Å; nearest metal Ga at 2.70 Å", "from_the_defect_Å": 1.72, "in_the_perfect_film": "O at 1.83, 1.83, 1.83 and 1.84 Å; nearest metal Ga at 2.76 Å", "moved_from_there_Å": 0.31, "spin_in_s,_p_and_d": {"r²SCAN": "0.128 0.100 0.003", "LAK": "0.134 0.104 0.002", "HSE06": "0.132 0.103 0.006"}, "isotropic_coupling_MHz": {"r²SCAN": 2550, "LAK": 2659, "HSE06": 2583}, "principal_values_MHz": {"r²SCAN": [2487, 2488, 2675], "LAK": [2590, 2592, 2795], "HSE06": [2518, 2519, 2713]}}, {"nucleus": "¹⁷O of atom 127", "neighbours_(and_how_many_O_each_metal_has)": "Ga at 1.83 Å (4 O), Ga at 1.85 Å (3 O), Ga at 1.90 Å (5 O)", "from_the_defect_Å": 3.36, "in_the_perfect_film": "Ga at 1.84 Å (4 O), Ga at 1.85 Å (4 O), Ga at 1.94 Å (5 O)", "moved_from_there_Å": 0.19, "spin_in_s,_p_and_d": {"r²SCAN": "0.007 0.052 0.000", "LAK": "0.007 0.057 0.000", "HSE06": "0.007 0.050 0.000"}, "isotropic_coupling_MHz": {"r²SCAN": -64.7, "LAK": -66.0, "HSE06": -61.8}, "principal_values_MHz": {"r²SCAN": [-53.7, -54.0, -86.4], "LAK": [-55.0, -55.2, -87.8], "HSE06": [-51.0, -51.5, -82.7]}}, {"nucleus": "⁶⁹Ga of atom 59", "neighbours": "O at 1.81, 1.87, 1.90 and 1.97 Å; H at 1.78 Å; nearest metal Ga at 2.66 Å", "from_the_defect_Å": 1.78, "in_the_perfect_film": "O at 1.81, 1.83, 1.90 and 1.92 Å; nearest metal Ga at 2.79 Å", "moved_from_there_Å": 0.41, "spin_in_s,_p_and_d": {"r²SCAN": "0.015 0.028 0.016", "LAK": "0.014 0.028 0.016", "HSE06": "0.014 0.028 0.016"}, "isotropic_coupling_MHz": {"r²SCAN": 274, "LAK": 247, "HSE06": 253}, "principal_values_MHz": {"r²SCAN": [248, 252, 322], "LAK": [221, 224, 296], "HSE06": [227, 230, 301]}}, {"nucleus": "¹⁷O of atom 104", "neighbours_(and_how_many_O_each_metal_has)": "Ga at 1.85 Å (4 O), Ga at 1.86 Å (3 O), Ga at 1.89 Å (4 O)", "from_the_defect_Å": 2.87, "in_the_perfect_film": "Ga at 1.83 Å (4 O), Ga at 1.86 Å (4 O), Ga at 1.89 Å (4 O)", "moved_from_there_Å": 0.09, "spin_in_s,_p_and_d": {"r²SCAN": "0.005 0.023 0.000", "LAK": "0.005 0.026 0.000", "HSE06": "0.005 0.023 0.000"}, "isotropic_coupling_MHz": {"r²SCAN": -51.5, "LAK": -50.3, "HSE06": -49.0}, "principal_values_MHz": {"r²SCAN": [-46.4, -46.7, -61.6], "LAK": [-45.1, -45.1, -60.6], "HSE06": [-43.8, -44.2, -59.0]}}, {"nucleus": "⁶⁹Ga of atom 22", "neighbours": "O at 1.79, 1.83, 1.87 and 1.89 Å; nearest metal Ga at 3.05 Å", "from_the_defect_Å": 4.66, "in_the_perfect_film": "O at 1.79, 1.83, 1.87 and 1.89 Å; nearest metal Ga at 3.05 Å", "moved_from_there_Å": 0.07, "spin_in_s,_p_and_d": {"r²SCAN": "0.003 0.002 0.000", "LAK": "0.002 0.002 0.001", "HSE06": "0.002 0.002 0.000"}, "isotropic_coupling_MHz": {"r²SCAN": 51.6, "LAK": 44.9, "HSE06": 41.4}, "principal_values_MHz": {"r²SCAN": [49.6, 49.8, 55.4], "LAK": [42.8, 43.0, 49.0], "HSE06": [39.5, 39.7, 45.1]}}, {"nucleus": "⁶⁹Ga of atom 51", "neighbours": "O at 1.83, 1.83, 1.85 and 1.86 Å; nearest metal Ga at 3.01 Å", "from_the_defect_Å": 4.53, "in_the_perfect_film": "O at 1.81, 1.83, 1.85 and 1.86 Å; nearest metal Ga at 3.00 Å", "moved_from_there_Å": 0.13, "spin_in_s,_p_and_d": {"r²SCAN": "0.002 0.002 0.000", "LAK": "0.002 0.002 0.000", "HSE06": "0.002 0.002 0.000"}, "isotropic_coupling_MHz": {"r²SCAN": 39.4, "LAK": 34.0, "HSE06": 32.8}, "principal_values_MHz": {"r²SCAN": [37.9, 38.1, 42.1], "LAK": [32.5, 32.6, 36.9], "HSE06": [31.4, 31.6, 35.4]}}], "ESR_pattern's_standard_deviation_mT": {"whole": {"r²SCAN": 102.7, "LAK": 106.9, "HSE06": 103.9}, "without_the_nucleus_that_adds_most": {"r²SCAN": 12.6, "LAK": 11.5, "HSE06": 11.6}}, "run_times": ["r²SCAN single point with spin, and hyperfine couplings, in VASP (174 atoms): 3,013 s on 16 vCPUs (Intel Xeon).", "LAK single point with spin, and hyperfine couplings, in VASP (174 atoms): 1,903 s on 16 vCPUs (AMD EPYC).", "HSE06 single point with spin, and hyperfine couplings, in VASP (174 atoms): 3,834 s on 32 vCPUs (AMD EPYC)."]}